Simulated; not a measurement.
{"subject": "Segregation of Ru in place of Mo to the (112)[1-10] symmetric tilt boundary of MoSi2 (C11b)", "series": ["Guests in place of Mo at the (112)[1-10] symmetric tilt boundary of MoSi2 (C11b), in which the guest changes", "Ru in place of Mo at the grain boundaries of MoSi2 (C11b), in which the boundary changes"], "method": "Plane-wave PAW r²SCAN, at a cutoff of 450 eV, with no spin–orbit coupling, zero-point energy or entropy. The periodic cell has 168 sites and one guest for every 0.82 nm² of the boundary, 9.1 Å from its images. Its size is fixed, and its second boundary, whose atoms are held, is 14.1 Å away. The learned potential PET-MAD proposed forms at the boundary from 24 starts. r²SCAN relaxed 2 of those forms, mostly the likeliest to be lowest. The perfect crystal, in a cell of 81 sites, was searched likewise. Throughout, the perfect crystal included, the guest replaces one Mo atom. It may prefer another sort of site, which isn't compared here. A guest beside a vacancy wasn't tried, and a large one may lie lower there. Relaxations ran to 0.015 eV/Å, looser than the program's default, on 5 k-points with a Gaussian smearing of 0.25 eV. Each energy is a single point on 24 k-points, at a smearing of 0.15 eV, with a search for lower electronic states, extrapolated to no smearing. In those the program solves a few k-points and interpolates to the rest, which isn't its default, and the search's trials take a coarser mesh. The other cells' meshes are about as dense. The other methods are such single points on r²SCAN's lowest structures, scaled to their own volume of MoSi2: PBEsol (360 eV, lengths × 0.9978) and RPBE (360 eV, lengths × 1.0101). Neighbours are an element's atoms up to 1.25 times as far as its nearest. A segregation energy is a form's energy less that of the guest's lowest form in the perfect crystal, so a negative one means that the boundary binds it. The perfect crystal's lowest form was also relaxed in r²SCAN in a cell of 432 sites. That changes its lowest energy by -0.11 eV in r²SCAN, -0.09 eV in PBEsol and -0.08 eV in RPBE, and the segregation energies count from there. Whether the guest would dissolve or precipitate isn't tested.", "known_errors": "In our tests on 6 cases in conducting compounds, twice the area moved the lowest segregation energy by 0.03 eV on average (3% of the mean size, and at most 0.05 eV), and the change in the work of separation by 0.02 eV on average (2% of the mean size, and at most 0.03 eV). Harder searches on other potentials found a form over 0.05 eV lower, in the bulk or at the boundary, in 1 of 20 random cases, and on the faces in 1 of 20. The wider cells were of NiAl, RuAl and TiN, the searches were in those, ZrN and TaN, and neither had a silicide or an antisite. In MoSi2 and WSi2 a defect's energy can converge slowly with the cell's size. So a weak binding's sign may differ at a lower coverage. ", "lab_check": "Too few measurements could be compared to pass or fail our segregation energies in conducting compounds. Against the only one, a loosely measured free energy in NiAl, r²SCAN bound the guest too strongly, by 438% of the measured size.", "clean_boundary": {"method": "r²SCAN", "crystal": "C11b", "disorientation_deg": 60.05, "energy_J_m2": 1.623, "excess_volume_A": 0.39, "work_of_separation_J_m2": 3.45, "roomiest_hole_radius_A": 2.3, "roomiest_hole_radius_in_the_bulk_A": 1.73, "repeat_in_coincidence_cells": 1, "found_by": "A search of 1,605 trials on interatomic potentials, ranked by the learned PET-MAD, varied the grains' slide, the boundary's number of atoms and its repeat, at the crystal's composition. r²SCAN relaxed the lowest candidates, and this is the lowest of those that ended soundly, or the simplest that ties with it."}, "in_the_perfect_crystal": [{"form": "in place of Mo", "r²SCAN": {"site_without_the_guest": {"neighbours": "10 Si at a mean 2.60 Å and 4 Mo at a mean 3.20 Å", "Voronoi_volume_A3": 13.3}, "guest_to_neighbours_A": {"Si": [2.62, 2.62, 2.62, 2.62, 2.62, 2.62, 2.62, 2.62, 2.63, 2.63], "Mo": [3.18, 3.18, 3.18, 3.18]}, "guest_Voronoi_volume_A3": 13.5, "largest_move_of_the_host_A": 0.02, "guest_Bader_charge_e": -0.7}}], "at_the_boundary": [{"form": "in place of Mo, 2.2 Å from the plane (the tightest site)", "such_places_per_nm2": 9.78, "r²SCAN": {"site_without_the_guest": {"neighbours": "9 Si at a mean 2.59 Å and 4 Mo at a mean 3.27 Å", "Voronoi_volume_A3": 14.5}, "guest_to_neighbours_A": {"Si": [2.43, 2.51, 2.54, 2.58, 2.59, 2.61, 2.63, 2.67, 2.67], "Mo": [3.08, 3.08, 3.43, 3.43]}, "guest_Voronoi_volume_A3": 14.4, "largest_move_of_the_host_A": 0.05, "guest_Bader_charge_e": -0.74, "segregation_energy_eV": -0.33}}, {"form": "in place of Mo, on the plane (the roomiest site)", "such_places_per_nm2": 4.89, "r²SCAN": {"site_without_the_guest": {"neighbours": "10 Si at a mean 2.69 Å and 4 Mo at a mean 3.37 Å", "Voronoi_volume_A3": 15.6}, "guest_to_neighbours_A": {"Si": [2.61, 2.61, 2.63, 2.63, 2.73, 2.73, 2.74, 2.74, 2.75, 2.75], "Mo": [3.37, 3.37, 3.38, 3.38]}, "guest_Voronoi_volume_A3": 15.6, "largest_move_of_the_host_A": 0.03, "guest_Bader_charge_e": -0.46, "segregation_energy_eV": 0.25}}], "lowest_form": {"segregation_energy_eV": {"r²SCAN": -0.33, "PBEsol": -0.3, "RPBE": -0.31}, "agreement": "The methods agree on the sign. In r²SCAN, PBEsol and RPBE the boundary binds the guest. They span 0.03 eV, or 9% of the largest."}, "cohesion": {"method": "The cell is parted at the weakest cut that was found for the clean boundary (others may be as weak) by 13 Å of vacuum, with a dipole correction, and relaxed. The change in the work of separation is the guest's energy on the faces less that in its lowest form at the boundary (Rice and Wang's measure), so a positive one strengthens it and a negative one embrittles it. This is ideal brittle parting, with no plasticity, and it matters only as far as the guest gathers there. r²SCAN relaxed 1 of the potential's forms on the faces.", "lab_check": "Too few measurements could be compared to pass or fail our changes to cohesion in conducting compounds. r²SCAN had the right sign for 0 of 2 guests that mechanical tests find to strengthen NiAl's boundaries, or for 2 of 2 with the guest left where the cut finds it. No other compound was checked.", "with_the_guest_in_its_lowest_form_on_or_just_under_either_face": {"form": "in place of Mo, 1.0 Å beneath the outermost plane of a face that ends in Si, though open to the vacuum", "r²SCAN": {"site_without_the_guest": {"neighbours": "7 Si at a mean 2.55 Å and 2 Mo at a mean 3.15 Å"}, "guest_to_neighbours_A": {"Si": [2.38, 2.41, 2.45, 2.45, 2.51, 2.58, 2.58], "Mo": [3.05, 3.05]}, "largest_move_of_the_host_A": 0.12, "guest_Bader_charge_e": -0.94, "change_in_work_function_eV": 0.08, "segregation_energy_eV": -1.29}, "change_in_work_of_separation_eV_per_guest": {"r²SCAN": -0.96, "PBEsol": -0.98, "RPBE": -0.91}, "at_this_coverage": {"r²SCAN": {"J_m2": -0.19, "percent_of_the_clean_work": -5.4}}, "agreement": "The methods agree on the sign. In r²SCAN, PBEsol and RPBE it lowers the work of separation of the boundary. They span 0.07 eV, or 7% of the largest."}, "with_the_guest_left_where_that_cut_finds_it": "the same form"}, "structure": {"about": "The lowest form at the boundary, relaxed in r²SCAN, in Å, from the guest outwards. The boundary is normal to z.", "cell": [[9.056, 0.0, 0.0], [4.528, 9.035, 0.0], [0.0, 0.0, 28.2]], "atoms": "Ru 0.00 0.00 0.00; Si 0.00 2.16 1.12; Si 0.00 0.00 -2.51; Si 0.00 -2.27 1.14; Si 2.26 1.15 -0.47; Si -2.27 1.15 -0.47; Si 0.00 -2.27 -1.30; Si 0.00 2.29 -1.30; Si 2.29 -1.03 0.93; Si -2.29 -1.02 0.93; Mo 2.24 -1.10 -1.80; Mo -2.24 -1.10 -1.80; Mo 2.28 1.21 2.26; Mo -2.28 1.21 2.26; Si 2.26 1.16 -3.14; Si -2.27 1.16 -3.14; Si 0.00 2.23 3.39; Si 2.26 -3.36 -0.47; Si -2.26 -3.36 -0.47; Si 0.00 -2.29 3.40; Si 2.26 3.49 0.93; Si -2.26 3.49 0.94; Si 2.26 -1.01 3.62; Si -2.27 -1.01 3.62; Mo 0.00 -2.24 -3.81; Mo 0.00 2.27 -3.80; Mo 2.26 3.40 -1.81; Mo -2.26 3.40 -1.81; Mo 0.00 0.03 4.47; Mo 0.00 -4.48 0.07; Mo 4.53 0.02 0.07; Mo 2.25 -3.30 2.25; Mo -2.26 -3.30 2.25; Si 2.26 -1.12 -4.43; Si -2.27 -1.12 -4.43; Si 2.26 -3.36 -3.14; Si -2.27 -3.36 -3.14; Si 0.00 0.02 -5.14; Si 0.00 -4.52 -2.47; Si 4.53 0.01 -2.47; Si 4.53 2.23 1.15; Si -4.53 -2.24 -1.28; Si -4.53 -2.32 1.15; Si 4.53 2.28 -1.28; Si 2.26 3.50 3.61; Si -2.27 3.50 3.61; Si 2.26 1.16 5.02; Si -2.27 1.16 5.02; Si 2.26 3.39 -4.43; Si -2.27 3.39 -4.43; Si 4.53 2.22 3.41; Si -4.53 -2.29 3.41; Si 0.00 -2.24 5.83; Si 0.00 2.28 5.83; Mo 2.26 1.15 -5.73; Mo -2.26 1.15 -5.73; Mo -4.53 -2.24 -3.80; Mo 0.00 -4.49 4.46; Mo 4.53 2.27 -3.81; Mo 4.53 0.02 4.48; Mo -4.53 -4.51 0.06; Si 2.26 -3.36 5.02; Si -2.27 -3.36 5.02; Si 0.00 2.26 -6.42; Si 0.00 -2.26 -6.42; Si 0.00 -4.49 -5.13; Mo 2.26 -1.10 6.36; Mo -2.27 -1.10 6.36; Si 4.53 0.03 -5.13; Si -4.53 -4.50 -2.48; Si 0.00 0.01 7.01; Mo 2.27 -3.37 -5.73; Mo -2.27 -3.37 -5.73; Si 2.26 -1.11 -7.09; Si -2.27 -1.11 -7.09; Mo 2.26 3.41 6.35; Mo -2.27 3.41 6.35; Si -4.53 -2.24 5.83; Si 4.53 2.28 5.83; Mo 0.00 0.01 -7.73; Mo -4.53 -4.49 4.46; Si 2.26 1.16 7.68; Si -2.27 1.16 7.68; Si 4.53 2.26 -6.42; Si -4.53 -2.26 -6.42; Si 2.26 3.41 -7.09; Si -2.26 3.41 -7.09; Si -4.53 -4.49 -5.13; Si 0.00 -4.50 7.01; Si 4.53 0.01 7.02; Mo 0.00 -2.24 8.36; Si 2.26 1.14 -8.27; Si -2.27 1.14 -8.27; Mo 0.00 2.28 8.35; Si 2.26 -3.35 7.68; Si -2.27 -3.35 7.68; Mo 0.00 -4.51 -7.73; Mo 4.53 0.01 -7.73; Si 2.26 -3.37 -8.27; Si -2.26 -3.37 -8.27; Si 2.26 -1.12 8.97; Si -2.27 -1.12 8.97; Si 0.00 -2.25 -9.09; Si 0.00 2.26 -9.09; Si -4.53 -4.50 7.01; Si 0.00 0.03 9.67; Mo -4.53 -2.24 8.36; Mo 4.53 2.28 8.36; Si 2.26 3.40 8.97; Si -2.27 3.40 8.97; Mo 2.26 -1.12 -9.62; Mo -2.26 -1.12 -9.62; Mo -4.53 -4.51 -7.73; Si -4.53 -2.25 -9.09; Si 4.53 2.26 -9.09; Mo 2.26 3.40 -9.62; Mo -2.27 3.40 -9.62; Si 0.00 -0.08 -10.49; Mo 2.26 1.15 10.28; Mo -2.27 1.15 10.28; Si 0.00 -4.49 9.67; Si 4.53 0.03 9.67; Si 2.26 1.20 -10.70; Si -2.26 1.20 -10.70; Mo 2.26 -3.37 10.28; Mo -2.27 -3.37 10.28; Si 0.00 -2.26 10.96; Si 0.00 2.26 10.96; Si 0.00 4.44 -10.49; Si -4.53 -0.08 -10.49; Si 2.26 -3.31 -10.70; Si -2.26 -3.31 -10.70; Si -4.53 -4.49 9.67; Si 2.26 -1.11 11.63; Si -2.27 -1.11 11.63; Mo 0.00 2.22 -11.83; Mo 0.00 -2.30 -11.83; Si 4.53 2.26 10.96; Si -4.53 -2.26 10.96; Si 4.53 4.44 -10.49; Mo 0.00 0.01 12.28; Si 2.26 3.41 11.63; Si -2.27 3.41 11.63; Mo 4.53 2.22 -11.83; Mo -4.53 -2.30 -11.83; Si 2.26 1.15 12.81; Si -2.26 1.15 12.81; Mo 0.00 -4.51 12.28; Mo 4.53 0.01 12.28; Si 0.00 -0.08 -13.17; Si 2.26 1.20 -12.96; Si -2.26 1.20 -12.96; Si 2.26 -3.37 12.81; Si -2.27 -3.37 12.81; Si 2.26 -3.31 -12.96; Si -2.26 -3.31 -12.96; Si 0.00 -2.25 13.62; Si 0.00 2.27 13.62; Mo -4.53 -4.51 12.28; Si 0.00 4.44 -13.17; Si -4.53 -0.08 -13.17; Mo 2.26 -1.12 -14.03; Mo -2.26 -1.12 -14.03; Si -4.53 -2.25 13.62; Si 4.53 2.27 13.62; Mo 2.26 3.40 -14.03; Mo -2.26 3.40 -14.03; Si 4.53 4.44 -13.17"}, "run_times": ["relaxations with the learned potential PET-MAD, which propose the guest's sites, 3 runs (81 to 168 atoms): 65 to 182 s each on 16 vCPUs (AMD EPYC).", "r²SCAN relaxation, 10 runs (81 to 168 atoms): 51 to 541 s each on 8 vCPUs (AMD EPYC).", "r²SCAN single point, with a search for lower electronic states, in the DFT code, 4 runs (81 atoms): 231 to 427 s each on 8 vCPUs (AMD EPYC).", "PBEsol stresses of the perfect crystal, for its lattice, in the DFT code (3 atoms): 20 s on 16 vCPUs (AMD EPYC).", "PBEsol single point, with a search for lower electronic states, in the DFT code, 4 runs (81 atoms): 150 to 250 s each on 8 vCPUs (AMD EPYC, Intel Xeon).", "RPBE stresses of the perfect crystal, for its lattice, in the DFT code (3 atoms): 19 s on 16 vCPUs (AMD EPYC).", "RPBE single point, with a search for lower electronic states, in the DFT code, 4 runs (81 atoms): 97 to 257 s each on 8 vCPUs (AMD EPYC, Intel Xeon).", "r²SCAN single point, with a search for lower electronic states, in the DFT code, 3 runs (168 atoms): 43 to 46 s each on one H200.", "PBEsol single point, with a search for lower electronic states, in the DFT code, 4 runs (168 to 432 atoms): 25 to 31 s each on one H100.", "RPBE single point, with a search for lower electronic states, in the DFT code, 3 runs (168 atoms): 25 to 32 s each on one H200.", "r²SCAN single point, with a search for lower electronic states, in the DFT code, 4 runs (168 to 432 atoms): 58 to 109 s each on one H100.", "PBEsol single point, with a search for lower electronic states, in the DFT code, 2 runs (168 atoms): 25 to 29 s each on one H200.", "RPBE single point, with a search for lower electronic states, in the DFT code, 3 runs (168 to 432 atoms): 33 s each on one H100.", "rev-vdW-DF2 stresses of the perfect crystal, for its lattice, in the DFT code (3 atoms): 36 s on 16 vCPUs (Intel Xeon).", "rev-vdW-DF2 single point, with a search for lower electronic states, in the DFT code, 2 runs (81 atoms): 118 to 126 s each on 8 vCPUs (AMD EPYC).", "r²SCAN relaxation (432 atoms): 15 s on one H100.", "rev-vdW-DF2 single point, with a search for lower electronic states, in the DFT code, 2 runs (432 atoms): 35 to 38 s each on one H100."]}